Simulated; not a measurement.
{"formula": "MnGeO3", "space_group": "Pbca", "property": "relaxed structure and ground state", "method": {"name": "PBE+U (U = 3.9 eV on Mn)", "program": "dft", "in_general": "The crystal is relaxed with density functional theory in a plane-wave PAW code, using PBE+U, with spin. That is PBE, a GGA functional, with Dudarev's U of 2.4 eV on V, 2.8 eV on Cr, 3.9 eV on Mn, 3.5 eV on Fe, 3.32 eV on Co, 6.2 eV on Ni, 4.38 eV on Mo and 6.2 eV on W. DFT starts from a learned potential's guess (PET-MAD or PET-OMat) where that lies near the starting structure, and from the starting structure too where the guess goes far. A few collinear magnetic orders are tried wherever a moment survives, and the relaxation keeps the starting symmetry unless such an order, or an order of the orbitals, lowers it. All this is at 0 K, for perfectly ordered crystals, without zero-point energy, spin–orbit coupling or long-range dispersion forces. Each U acts on the metal's d orbitals, made orthogonal to its neighbours' orbitals. The values are those that Wang et al. use (2021, Sci. Rep. 11, 15496), but we refitted V's, Cr's and Fe's to measured enthalpies, since theirs act on other orbitals and are too strong on these. With a U the d electrons can settle in several states, so the DFT code searches for the lowest within the cell. Where its orbitals have less symmetry than the crystal, the atoms are free to follow.", "caveats": ["The reference energies of O₂, F₂, Cl₂ and each metal with a U, and most values of U, were fitted to measured formation enthalpies, which may have included this crystal's."]}, "values": {"volume_Å3_per_atom": 12.89, "density_g_per_cm3": 4.52, "formation_energy_eV_per_atom": -2.042, "band_gap_eV": 1.59, "least_direct_gap_eV": 1.67, "magnetic_order": "antiferromagnetic", "net_spin_moment_μB_per_formula_unit": 0.0, "largest_atomic_spin_moment_μB": 4.22}, "structure": {"cell": {"a": 5.571, "b": 19.595, "c": 9.443}, "sites": [["Mn", "8c", 0.136, 0.1236, 0.1515], ["Mn", "8c", 0.145, 0.1227, 0.5161], ["Ge", "8c", 0.0419, 0.7294, 0.6581], ["Ge", "8c", 0.2037, 0.0266, 0.8367], ["O", "8c", 0.029, 0.6809, 0.1607], ["O", "8c", 0.0509, 0.6896, 0.4929], ["O", "8c", 0.1076, 0.554, 0.6883], ["O", "8c", 0.1803, 0.5685, 0.984], ["O", "8c", 0.175, 0.1943, 0.7219], ["O", "8c", 0.2003, 0.5636, 0.3396]], "relaxed_in": "PBE+U (U = 3.9 eV on Mn)", "starting_structure": "a calculated one from the Materials Project", "before_relaxation": {"space_group": "Pbca", "cell": {"a": 5.474, "b": 19.251, "c": 9.21}, "sites": [["Mn", "8c", 0.1404, 0.1235, 0.1537], ["Mn", "8c", 0.1486, 0.1225, 0.5171], ["Ge", "8c", 0.0368, 0.7293, 0.6567], ["Ge", "8c", 0.1989, 0.0273, 0.8374], ["O", "8c", 0.0247, 0.6803, 0.16], ["O", "8c", 0.0458, 0.6894, 0.4887], ["O", "8c", 0.1146, 0.555, 0.6852], ["O", "8c", 0.1773, 0.5692, 0.9854], ["O", "8c", 0.1793, 0.1936, 0.7212], ["O", "8c", 0.1948, 0.5635, 0.3398]]}}, "notes_on_the_results": {"notes": ["Relaxed MnGeO₃: space group Pbca, 80 atoms in the primitive cell, 12.89 Å³ per atom, 4.52 g/cm³", "Neighbours: Mn1 has 6 O at 2.15 to 2.32 Å [MnO₆ octahedron, angles 79 to 99°]. Mn2 has 6 O at 2.10 to 2.52 Å [MnO₆ octahedron, uneven bonds, angles 71 to 111°]. Ge1 and Ge2 have 4 O at 1.74 to 1.83 Å [GeO₄ tetrahedron, angles 96 to 118°]. O1 and O6 have 1 Ge at 1.76 to 1.77 Å and 3 Mn at 2.18 to 2.32 Å. O2 and O4 have 1 Ge at 1.74 Å and 2 Mn at 2.10 to 2.17 Å. O3 and O5 have 2 Ge at 1.79 to 1.83 Å (124 to 130° apart) and 1 Mn at 2.40 to 2.52 Å. The shortest Mn–Ge distance is 3.04 Å, Mn–Mn 3.16 Å and Ge–Ge 3.23 Å.", "Formation energy: −2.042 eV per atom, from Mn's fitted energy, Ge (space group Fd-3m) and O₂'s fitted energy.", "Magnetism: antiferromagnetic, with no net moment. Spins are opposed in all of the Mn1–Mn2 pairs at 3.16 Å and in all at 3.25 Å. The spins form (120) layers 1.1 to 1.4 Å apart, two up and two down. The moments within atomic spheres, whose radii are about 0.4 of each atom's shortest bond and so grow with it, are Mn1 ±4.22, Mn2 ±4.17 μB.", "This is the lowest state found from 83 collinear starts. On the structure relaxed from parallel spins, rougher runs with fewer k-points give the states these energies in meV per Mn, by the share of pairs that are opposed: this order (all of Mn1–Mn2 at 3.18 Å, all of Mn1–Mn1 at 3.35 Å, all of Mn2–Mn2 at 5.07 Å and half of Mn1–Mn2 at 5.13 Å), −10.4; all of Mn1–Mn2 at 3.18 Å, all of Mn1–Mn1 at 3.35 Å, all of Mn2–Mn2 at 5.07 Å and none of Mn1–Mn2 at 5.13 Å, −10.3; all of Mn1–Mn2 at 3.18 Å, 3/4 of Mn1–Mn1 at 3.35 Å, 3/4 of Mn2–Mn2 at 5.07 Å and half of Mn1–Mn2 at 5.13 Å, −9.9; parallel, 0. With each relaxed and with the full k-points, this state lies 11.0 meV per Mn below parallel spins. The list leaves out further states, from −9.9 up.", "Occupations of the d shells' natural orbitals, out of 1 for each spin, with U = 3.9 eV on Mn: Mn1, majority 1.00 × 3, 0.99 × 2 and minority 0.08 × 2, 0.02 × 3; Mn2, majority 1.00 × 3, 0.99, 0.98 and minority 0.09, 0.06, 0.03, 0.02 × 2.", "Band gap (PBE+U): 1.59 eV, indirect, from a point near k = (0.43, 0, 0) to Γ. The least direct gap is 1.67 eV, at Γ. Here k is in the reciprocal axes of the conventional cell."]}, "run_times": {"this_calculation": ["The learned potential PET-OMat, first guess at the structure, which DFT may not use (80 atoms): 13 s on 4 vCPUs (AMD EPYC).", "PBE+U single point, 89 runs (spin-polarised): from 13 s (80 atoms, 8 k-points, light settings) to 9.1 min (80 atoms, 48 k-points) on 16 vCPUs, summing to 54 min.", "PBE+U relaxation, 4 runs (80 atoms, spin-polarised): from 56 s (12 k-points, 6 steps) to 15 min (48 k-points, 5 steps) on 16 vCPUs, summing to 26 min.", "PBE+U single point with band energies, 3 runs (80 atoms, 48 k-points, spin-polarised): from 3.3 min (bands at 6 k-points) to 6.3 min (bands at 9 k-points) on 16 vCPUs, summing to 14 min.", "Together these used 25 vCPU-hours."]}}